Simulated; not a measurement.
{"formula": "Sr4IrIn", "space_group": "C2/c", "property": "orbital make-up of the electronic states", "method": {"name": "r²SCAN, with Löwdin's projections of the states", "program": "our DFT code", "known_error": "In our tests on 61 crystals, our DFT code and VASP agreed within 0.05 eV on a centre and 1 point on a share nine times in ten, but another choice of orbitals often changes a share by 10 to 60% of itself, and typically moves a centre by 0.1 eV, or by 0.3 for an early metal's d and 0.7 for a metal's p."}, "notes": ["Our DFT code projects the states on free atoms' orbitals, made orthogonal by Löwdin's method, and our own script averages over energy, so counts and shares are approximate.", "A shell's centre is the mean energy of the middle 80% of its filled states, over all its element's atoms, and its marks are the means around their 10% and 90% points. Its count includes its share of the bonds, so a formally empty shell has one too.", "Energies are from the Fermi level, and states are counted down to −12 eV, or −17 for In 5s and In 5p. A shell may have gaps between its marks, so its centre is a mean and needn't be a level. Weight in a distant band can pull a mark far out, and the centre too.", "Densities of states are of both spins, and are converged to about 5%, except beside narrow peaks and in dips. Those at the Fermi level are averaged over about 0.1 eV, so beside a steep edge they take in its tail.", "The rest of the states lies in shells that aren't named, such as most elements' outer s, or in no orbital, as between the atoms. Most metals' empty p shells aren't projected on, so their neighbours' counts and shares take in part of that weight.", "The empty d shell of Sr is projected on for the shares, and not for the counts.", "The d shell of Sr is wide enough to take in part of the neighbours' states, so its weight at the Fermi level can be too high.", "These states are calculated without spin–orbit coupling, which would split In 5p and Ir 5d."], "structure": {"cell": {"a": 9.45, "b": 14.4, "c": 6.557, "beta": 108.85}, "sites": [["Sr", "8f", 0.1098, 0.1642, 0.051], ["Sr", "8f", 0.2145, 0.4277, 0.3743], ["Ir", "4e", 0, 0.0009, 0.25], ["In", "4e", 0, 0.6332, 0.25]], "relaxed_in": "r²SCAN", "starting_structure": "a calculated one from the Alexandria database"}, "values": {"filled_shells": {"Ir 5d": {"electrons_per_atom": 8.8, "centre_eV": -1.94, "lower_mark_eV": -2.5, "upper_mark_eV": -1.1}, "In 5s": {"electrons_per_atom": 1.7, "centre_eV": -5.14, "lower_mark_eV": -5.6, "upper_mark_eV": -3.1}, "In 5p": {"electrons_per_atom": 3.4, "centre_eV": -0.94, "lower_mark_eV": -2.0, "upper_mark_eV": -0.3}}, "states_at_the_fermi_level_per_eV_per_atom": 0.41, "mean_states_per_eV_per_atom_in_ranges_from_the_fermi_level": {"−1.5 to 0 eV": 0.76, "−0.3 to 0 eV": 0.37, "0 to 0.3 eV": 0.54, "0 to 1.5 eV": 0.8}, "shares_at_the_fermi_level_percent": {"Sr 4d": 53, "In 5p": 22, "Ir 5d": 6, "In 5s": 1, "the rest": 18}, "states_at_the_fermi_level_per_eV_per_atom_of_its_element": {"Sr 4d": 0.32, "Ir 5d": 0.16, "In 5s": 0.016, "In 5p": 0.53}}, "ground_state": {"method": "r²SCAN", "program": "our DFT code", "energy_above_hull_meV_per_atom": 40, "magnetic_order": "none"}, "notes_on_the_results": {"notes": ["Within 1.5 eV of the Fermi level the density of states, per eV and atom and averaged over about 0.1 eV, is highest (1.31) at −1.10 eV. It stays above half of that from −1.53 to −0.78 eV, which reaches beyond those 1.5 eV. Within 1.5 eV of the Fermi level it is lowest (0.36) at −0.10 eV."]}, "run_times": {"this_property": ["Our DFT code, r²SCAN single point with density of states, 2 runs (12 atoms, 150 k-points, 891-point k-mesh for the density of states): 64 to 66 s each on 16 vCPUs (AMD EPYC).", "Of these, the runs added for the analysis of the shells (methods run: r²SCAN) used 17 vCPU-minutes.", "Of these, the runs added for the analysis of the Fermi level (methods run: r²SCAN) used 18 vCPU-minutes.", "A calculation may also rest on runs that weren't added for it."]}}